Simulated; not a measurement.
{"formula": "Mg2Zn2In", "space_group": "Cmmm", "property": "relaxed structure and formation energy", "method": {"name": "r²SCAN", "program": "dft", "known_error": "On alloys and other crystals with few anions or none in our tests, it missed measured formation enthalpies by 0.05 eV per atom and volumes by 1.5% on average. Its competing phases and elements may have used any of our builds. Put on one zero, their energies agreed within 0.13 meV per atom in nine of ten, but about one magnetic run in fifty ended in another state."}, "notes": ["A learned potential took the relaxation's first steps, and DFT finished it. No distortion of lower symmetry was looked for, except any that an order of spins or orbitals brings, so the crystal may be unstable against one.", "The hull is built from a list of measured and predicted phases of these elements, in the same method. Most of those were relaxed by a learned potential and then loosely by DFT, which in a few left the potential's cell as it was.", "The states at the Fermi level are averaged over about 0.1 eV.", "The formation energy is relative to hcp Mg, hcp Zn and tetragonal In.", "Our list of phases has no other structure of this formula, so none was compared."], "structure": {"cell": {"a": 4.343, "b": 13.723, "c": 3.2}, "sites": [["Mg", "4i", 0, 0.1217, 0], ["Zn", "4j", 0, 0.2962, 0.5], ["In", "2c", 0.5, 0, 0.5]], "relaxed_in": "r²SCAN", "before_relaxation": {"source": "a calculated one from the Alexandria database", "space_group": "Cmmm", "cell": {"a": 4.382, "b": 13.869, "c": 3.261}, "sites": [["Mg", "4i", 0, 0.1225, 0], ["Zn", "4j", 0, 0.2967, 0.5], ["In", "2c", 0.5, 0, 0.5]]}}, "values": {"formation_energy_eV_per_atom": -0.097, "energy_above_hull_meV_per_atom": 56, "cohesive_energy_eV_per_atom": 1.85, "band_gap_eV": 0.0, "states_at_fermi_level_per_eV_per_atom": 0.32, "unenhanced_sommerfeld_coefficient_mJ_per_K2_per_mol_of_atoms": 0.77, "density_g_per_cm3": 5.12, "volume_Å3_per_atom": 19.07, "magnetic_order": "none", "dimensions_of_bonding": 3, "is_polar": false, "nearest_neighbours_Å": {"Zn–Zn": 2.52, "Zn–In": 2.8, "Mg–Zn": 2.88}, "neighbours": {"Mg": "6 Zn (2 at 2.88 and 4 at 2.92 Å), 4 In at 3.17 Å and 3 Mg (2 at 3.20 and 1 at 3.34 Å)", "Zn": "4 Zn (2 at 2.52 and 2 at 3.20 Å), 1 In at 2.80 Å and 6 Mg (2 at 2.88 and 4 at 2.92 Å)", "In": "2 Zn at 2.80 Å (180° apart), 8 Mg at 3.17 Å and 2 In at 3.20 Å [cuboctahedron]"}, "lowest_mixture_of_other_formulas": [{"formula": "MgZn2", "space_group": "P6_3/mmc", "share_of_atoms": 0.6, "formation_energy_eV_per_atom": -0.165, "structure_is_from": "the Materials Project"}, {"formula": "MgIn", "space_group": "P4/mmm", "share_of_atoms": 0.4, "formation_energy_eV_per_atom": -0.136, "structure_is_from": "the Materials Project"}], "energy_above_that_mixture_meV_per_atom": 56}, "notes_on_the_results": {"notes": ["No lower state came from starting with parallel spins."]}, "run_times": {"relaxation_and_ground_state": ["The learned potential PET-MAD, first guess at the structure, which DFT may not use (5 atoms): 13 s on 4 vCPUs (AMD EPYC).", "r²SCAN single point, 5 runs (5 atoms): from 9 s (320 k-points, light settings) to 18 s (972 k-points) on 4 vCPUs (AMD EPYC), summing to 66 s.", "r²SCAN relaxation (5 atoms, 384 k-points, 5 steps): 14 s on 4 vCPUs (AMD EPYC).", "r²SCAN relaxation (5 atoms, 972 k-points, 11 steps): 14 s on 16 vCPUs (AMD EPYC).", "r²SCAN single point with band energies (5 atoms, 432 k-points, bands at 382 k-points): 13 s on 4 vCPUs (AMD EPYC).", "Together these used 11 vCPU-minutes."]}}